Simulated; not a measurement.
{"formula": "SrCaGe", "space_group": "Pnma", "property": "lattice thermal conductivity", "of": {"temperature_K": 300}, "method": {"name": "the phonons' Boltzmann equation with three-phonon, four-phonon and isotope scattering, and wave-like tunnelling between branches, on forces from r²SCAN", "program": "The DFT code, phono3py 4.13 and FourPhonon 1.3, with our own scripts for the force constants", "known_error": "In our test of r²SCAN near 300 K on 44 crystals that are bonded in three dimensions, it lay typically 13% above single crystals' measured values and 50% above polycrystals', and one in ten was off by a factor of 2."}, "notes": ["The conductivity is a mean over directions, for the perfect lattice as it is at 0 K, whether or not that survives to this temperature.", "The force constants were fitted to the forces in 118 randomly displaced supercells, with Born charges found by perturbation theory with r²SCAN.", "The strongest bonds set the cubic forces' share, which says little of a loosely held atom.", "The carriers' medians are weighted by the heat that each mode carries, and that of the free path needn't be the product of the other two. These medians follow whichever modes still carry the heat, so more scattering can raise them.", "Branches are counted from the lowest at each wavevector.", "The phonons' mesh has 637 wavevectors, and a listed mode's share of the heat is that of all its equivalent wavevectors together. The modes nearest Γ also stand for the longer waves that the mesh misses, so their shares, and those of the lowest frequencies, depend on the mesh.", "Tunnelling between branches is in the conductivity, and is left out of the shares of the heat and of the medians.", "The grains' walls are taken to scatter every phonon. The values by axis within one grain have the bulk crystal's tunnelling.", "Wavevectors q are in the reciprocal axes of the conventional cell."], "structure": {"cell": {"a": 8.123, "b": 4.95, "c": 9.11}, "sites": [["Sr", "4c", 0.0216, 0.25, 0.1789], ["Ca", "4c", 0.1474, 0.25, 0.5748], ["Ge", "4c", 0.2681, 0.25, 0.8953]], "relaxed_in": "r²SCAN", "starting_structure": "a measured one from the Crystallography Open Database"}, "values": {"conductivity_W_per_m_K": 1.8, "conductivity_by_axis_W_per_m_K": {"a": 1.7, "b": 1.9, "c": 1.9}, "isotopically_pure_conductivity_W_per_m_K": 1.9, "conductivity_in_100_nm_grains_W_per_m_K": 1.4, "conductivity_by_axis_within_one_100_nm_grain_W_per_m_K": {"a": 1.3, "b": 1.5, "c": 1.5}, "frequency_below_which_heat_is_carried_in_100_nm_grains_cm-1": {"50%": 54, "90%": 114}, "percent_of_heat_by_the_lowest_three_branches_in_100_nm_grains": 56, "lattice_thermal_diffusivity_mm2_per_s": 1.4, "isochoric_heat_capacity_MJ_per_m3_K": 1.31, "heat_carriers": {"median_free_path_nm": 18, "median_speed_km_per_s": 2.1, "median_lifetime_ps": 7.7, "percent_of_heat_capacity_that_carries_half_the_heat": 1.4}, "frequency_below_which_heat_is_carried_cm-1": {"50%": 47, "90%": 109}, "percent_of_heat_by_frequency_cm-1": {"0 to 20": 11, "20 to 40": 29, "40 to 60": 24, "60 to 80": 13, "80 to 100": 9, "100 to 120": 7, "120 to 140": 3, "over 140": 3}, "percent_of_heat_by_branch": {"1": 21, "2": 18, "3": 26, "4": 4, "5": 4, "6": 2, "7 to 36": 25}, "modes_that_carry_the_most_heat": [{"branch": 3, "at": "q = (0, 0, 1/7)", "equivalent_wavevectors": 2, "frequency_cm-1": 21, "speed_km_per_s": 4.0, "lifetime_ps": 47, "percent_of_heat": 2.7}, {"branch": 3, "at": "q = (0, 1/13, 0)", "equivalent_wavevectors": 2, "frequency_cm-1": 22, "speed_km_per_s": 4.2, "lifetime_ps": 42, "percent_of_heat": 2.6}, {"branch": 3, "at": "q = (1/7, 1/13, 1/7)", "equivalent_wavevectors": 8, "frequency_cm-1": 41, "speed_km_per_s": 4.0, "lifetime_ps": 12, "percent_of_heat": 2.4}, {"branch": 3, "at": "q = (1/7, 0, 1/7)", "equivalent_wavevectors": 4, "frequency_cm-1": 32, "speed_km_per_s": 3.9, "lifetime_ps": 22, "percent_of_heat": 2.3}, {"branch": 3, "at": "q = (0, 1/13, 1/7)", "equivalent_wavevectors": 4, "frequency_cm-1": 33, "speed_km_per_s": 4.2, "lifetime_ps": 19, "percent_of_heat": 2.2}, {"branch": 3, "at": "q = (1/7, 0, 0)", "equivalent_wavevectors": 2, "frequency_cm-1": 24, "speed_km_per_s": 4.1, "lifetime_ps": 29, "percent_of_heat": 2.0}, {"branch": 3, "at": "q = (1/7, 1/13, 0)", "equivalent_wavevectors": 4, "frequency_cm-1": 34, "speed_km_per_s": 4.2, "lifetime_ps": 13, "percent_of_heat": 1.6}, {"branch": 1, "at": "q = (0, 0, 1/7)", "equivalent_wavevectors": 2, "frequency_cm-1": 13, "speed_km_per_s": 2.5, "lifetime_ps": 69, "percent_of_heat": 1.5}], "heat_capacity_weighted_anharmonic_linewidth_percent_of_frequency": 1.5, "cubic_forces_at_classical_thermal_displacements_percent_of_harmonic": 18, "four_phonon_percent_of_heat_carrying_phonons_scattering": 10, "tunnelling_percent_of_conductivity": 8}, "ground_state": {"method": "r²SCAN", "program": "dft", "energy_above_hull_meV_per_atom": 0, "magnetic_order": "none"}, "notes_on_the_results": {"notes": ["The conductivity would be 11% higher without four-phonon scattering, and unchanged in the relaxation-time approximation.", "Our own correction for the longest sound waves, which phono3py's mesh samples poorly, gives 11% of the conductivity.", "Tunnelling isn't calculated again for the mean values without four-phonon scattering, with one isotope of each element and in grains, but is held at 0.14 W/(m K).", "By the fitted force constants, the lowest optical mode at Γ is 70 cm⁻¹, moving the atoms mostly along c, with 87% of its kinetic energy on Sr; and the lowest mode of the waves that double the cell, at q = (1/2, 0, 0), is 44 cm⁻¹, moving the atoms mostly along c, with 49% of its kinetic energy on Sr, 33% on Ge and 17% on Ca.", "A separate calculation of its harmonic spectrum, by frozen waves, found no imaginary mode at its own wavevectors.", "The remaining notes are on the crystal's structure and ground state.", "At its size, the gap in r²SCAN is typically 20 to 40% too narrow, by our tests, and can be under half the real one."]}, "run_times": {"this_property": ["Drawing of randomly displaced supercells: 1 s on 4 vCPUs (Intel Xeon).", "r²SCAN single point, 122 runs: from 11 s (48 atoms, 4 k-points) to 43 s (60 atoms, 2×2×2 k-mesh) on 16 vCPUs (AMD EPYC), summing to 40 min.", "r²SCAN DFPT permittivity and Born charges with their ground state (12 atoms, 108 k-points, 500-point k-mesh for the density and further k-points of its own for the field's response): 4.8 min on 16 vCPUs (AMD EPYC).", "phono3py and FourPhonon, phonon Boltzmann transport with three-phonon scattering and randomly sampled four-phonon processes, after a fit of force constants to given forces (12 atoms, 637 three-phonon q-points): 3.3 min on 16 vCPUs (AMD EPYC).", "Together these used 13 vCPU-hours."]}}